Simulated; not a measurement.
{"series": "Competing phases: rutile TiO₂ with n times 1 Nd for Ti and 1 F for O, in the lowest arrangement found, stress-free", "what_changes": "the share", "about": "These values are gathered from the members' own records, and the series may have further members that aren't given here. A pair of members is compared in the methods that have both. The methods disagree on it if two put it in opposite orders, each by more than any stated margin, and it's otherwise too close to tell if one is within that margin. Signs are counted likewise. A percentage is null where the mean size is within the margin. Agreement between methods doesn't show that they're right.", "quantities": [{"quantity": "the anatase phase's energy over the rutile one's, in meV per formula unit", "methods_and_checks": [{"for": ["n = 0"], "about": "DFT in VASP at 0 K, in small ordered cells, from structures that the learned potential PET-MAD proposed. Each functional has its own relaxations, but for HSE06, which is on the r²SCAN+rVV10 structures. Of the checks against measurements that bear on such cells, r²SCAN+rVV10 passed none and missed 1, as the members' records say. Every method here puts undoped anatase, brookite and α-PbO₂-type TiO₂ below rutile, though all three are measured to lie above it."}, {"for": ["n = 1 in 16 formula units, Ti₁₅NdO₃₁F", "n = 1 in 8 formula units, Ti₇NdO₁₅F"], "about": "DFT in VASP at 0 K, in small ordered cells, from structures that the learned potential PET-MAD proposed. Each functional has its own relaxations, but for HSE06, which is on the r²SCAN+rVV10 structures. Of the checks against measurements that bear on such cells, r²SCAN+rVV10 passed none and missed 1, as the members' records say. A doped cell is one arrangement in one shape of cell, either of which can decide the sign of a change. Every method here puts undoped anatase, brookite and α-PbO₂-type TiO₂ below rutile, though all three are measured to lie above it."}], "members": [{"member": "n = 0", "r²SCAN+rVV10": -4.3, "PBEsol": -62.8, "LDA": -34.6, "HSE06": -91.3}, {"member": "n = 1 in 16 formula units, Ti₁₅NdO₃₁F", "note": "The rutile cell is partly rebuilt, since its framework has 2 bonds that the ideal phase lacks. ", "r²SCAN+rVV10": -11.3, "PBEsol": -70.9, "LDA": -39.2, "HSE06": -107.8}, {"member": "n = 1 in 8 formula units, Ti₇NdO₁₅F", "note": "The rutile cell is partly rebuilt, since its framework has 1 bond that the ideal phase lacks. ", "r²SCAN+rVV10": -49.7, "PBEsol": -74.8, "LDA": -81.7, "HSE06": -89.5}], "agreement": {"margin": 1.5, "all methods": {"on_each_member's_sign": {"agree": 3, "disagree": 0}, "on_each_pair's_order": {"agree": 1, "disagree": 2}}, "PBEsol against r²SCAN+rVV10": {"on_each_member's_sign": {"agree": 3, "disagree": 0}, "on_each_pair's_order": {"agree": 3, "disagree": 0}, "mean_difference": -47.7, "mean_absolute_difference_as_percent_of_the_mean_size": 219.3, "mean_absolute_difference_in_changes_between_members_as_percent_of_their_mean_size": 76.0}, "LDA against r²SCAN+rVV10": {"on_each_member's_sign": {"agree": 3, "disagree": 0}, "on_each_pair's_order": {"agree": 3, "disagree": 0}, "mean_difference": -30.1, "mean_absolute_difference_as_percent_of_the_mean_size": 138.1, "mean_absolute_difference_in_changes_between_members_as_percent_of_their_mean_size": 9.0}, "HSE06 against r²SCAN+rVV10": {"on_each_member's_sign": {"agree": 3, "disagree": 0}, "on_each_pair's_order": {"agree": 1, "disagree": 2}, "mean_difference": -74.4, "mean_absolute_difference_as_percent_of_the_mean_size": 342.0, "mean_absolute_difference_in_changes_between_members_as_percent_of_their_mean_size": 124.9}}}, {"quantity": "the α-PbO₂-type phase's energy over the rutile one's, in meV per formula unit", "methods_and_checks": [{"for": ["n = 0"], "about": "DFT in VASP at 0 K, in small ordered cells, from structures that the learned potential PET-MAD proposed. Each functional has its own relaxations, but for HSE06, which is on the r²SCAN+rVV10 structures. Of the checks against measurements that bear on such cells, r²SCAN+rVV10 passed none and missed 1, as the members' records say. Every method here puts undoped anatase, brookite and α-PbO₂-type TiO₂ below rutile, though all three are measured to lie above it."}, {"for": ["n = 1 in 16 formula units, Ti₁₅NdO₃₁F", "n = 1 in 8 formula units, Ti₇NdO₁₅F"], "about": "DFT in VASP at 0 K, in small ordered cells, from structures that the learned potential PET-MAD proposed. Each functional has its own relaxations, but for HSE06, which is on the r²SCAN+rVV10 structures. Of the checks against measurements that bear on such cells, r²SCAN+rVV10 passed none and missed 1, as the members' records say. A doped cell is one arrangement in one shape of cell, either of which can decide the sign of a change. Every method here puts undoped anatase, brookite and α-PbO₂-type TiO₂ below rutile, though all three are measured to lie above it."}], "members": [{"member": "n = 0", "r²SCAN+rVV10": -26.6, "PBEsol": -22.4, "LDA": -28.5, "HSE06": -6.2}, {"member": "n = 1 in 16 formula units, Ti₁₅NdO₃₁F", "note": "The rutile cell is partly rebuilt, since its framework has 2 bonds that the ideal phase lacks. The α-PbO₂-type cell is partly rebuilt, since its framework has 2 bonds that the ideal phase lacks. ", "r²SCAN+rVV10": -48.4, "PBEsol": -40.8, "LDA": -46.5, "HSE06": -31.0}, {"member": "n = 1 in 8 formula units, Ti₇NdO₁₅F", "note": "The rutile cell is partly rebuilt, since its framework has 1 bond that the ideal phase lacks. The α-PbO₂-type cell may be better seen as another phase, since in r²SCAN+rVV10 2 of its Ti's octahedra have twisted into trigonal prisms. The α-PbO₂-type cell is partly rebuilt, since its framework has 4 bonds that the ideal phase lacks. ", "r²SCAN+rVV10": -57.4, "PBEsol": -24.1, "LDA": -83.6}], "agreement": {"margin": 1.5, "all methods": {"on_each_member's_sign": {"agree": 3, "disagree": 0}, "on_each_pair's_order": {"agree": 2, "disagree": 1}}, "PBEsol against r²SCAN+rVV10": {"on_each_member's_sign": {"agree": 3, "disagree": 0}, "on_each_pair's_order": {"agree": 2, "disagree": 1}, "mean_difference": 15.0, "mean_absolute_difference_as_percent_of_the_mean_size": 34.1, "mean_absolute_difference_in_changes_between_members_as_percent_of_their_mean_size": 94.5}, "LDA against r²SCAN+rVV10": {"on_each_member's_sign": {"agree": 3, "disagree": 0}, "on_each_pair's_order": {"agree": 3, "disagree": 0}, "mean_difference": -8.73, "mean_absolute_difference_as_percent_of_the_mean_size": 22.7, "mean_absolute_difference_in_changes_between_members_as_percent_of_their_mean_size": 91.2}, "HSE06 against r²SCAN+rVV10": {"on_each_member's_sign": {"agree": 2, "disagree": 0}, "on_each_pair's_order": {"agree": 1, "disagree": 0}, "mean_difference": 18.9, "mean_absolute_difference_as_percent_of_the_mean_size": 50.4, "mean_absolute_difference_in_changes_between_members_as_percent_of_their_mean_size": 13.8}}}]}